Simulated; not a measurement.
{"formula": "Ba4CaMn2MoO12", "space_group": "R3m", "property": "relaxed structure and formation energy", "method": {"name": "r²SCAN+U (U = 1.7 eV on Mn and 2.7 eV on Mo)", "program": "dft", "known_error": "On oxides and halides with a U in our tests, it missed measured formation enthalpies by 0.03 eV per atom and volumes by 1% on average. Its competing phases and elements may have used any of our builds. Put on one zero, their energies agreed within 0.13 meV per atom in nine of ten, but about one magnetic run in fifty ended in another state."}, "notes": ["A learned potential took the relaxation's first steps, and DFT finished it. No distortion of lower symmetry was looked for, except any that an order of spins or orbitals brings, so the crystal may be unstable against one.", "The hull is built from a list of measured and predicted phases of these elements, in the same method. Most of those were relaxed by a learned potential and then loosely by DFT, which in a few left the potential's cell as it was.", "The energies of the metals with a U, and of O₂, F₂ and Cl₂, each have a shift that is fitted to measured formation enthalpies.", "A label such as Ba1 counts that element's sites, in the structure's order.", "The formation energy is relative to bcc Ba, fcc Ca, Mn's fitted energy, Mo's fitted energy and O₂'s fitted energy.", "Our list of phases has no other structure of this formula, so none was compared.", "The relaxed crystal is itself among the listed phases, one from the Materials Project.", "Its gap is called direct or indirect in the zone of the magnetic cell, which is twice as large as the crystal's primitive cell and folds its bands.", "In our tests on oxides, the gap in r²SCAN with a U missed measured ones by 0.5 eV on average, and was about as often too wide as too narrow.", "r²SCAN+U can choose the wrong magnetic order, or give one to a crystal that really has none."], "values": {"formation_energy_eV_per_atom": -2.72, "energy_above_hull_meV_per_atom": 11, "band_gap_eV": 2.37, "gap_is_direct": true, "least_direct_gap_eV": 2.37, "density_g_per_cm3": 5.7, "volume_Å3_per_atom": 14.39, "magnetic_order": "antiferromagnetic", "kind_of_order_is_decided_in_this_method": true, "net_moment_μB_per_formula_unit": 0.0, "dimensions_of_bonding": 3, "is_polar": true, "nearest_neighbours_Å": {"Mn–O": 1.82, "Mo–O": 1.82, "Ca–O": 2.18, "Ba–O": 2.73}, "neighbours": {"Ba1": "12 O (3 at 2.73, 6 at 2.95 and 3 at 3.46 Å) and 3 Mn at 3.43 Å [BaO₁₂ cuboctahedron]", "Ba2": "12 O (3 at 2.90, 6 at 2.94 and 3 at 3.04 Å) [BaO₁₂ anticuboctahedron]", "Ba3 and Ba4": "12 O at 2.80 to 3.23 Å", "Ca": "6 O (3 at 2.18 and 3 at 2.34 Å) [CaO₆ octahedron, angles 82 to 94°]", "Mn1 and Mn2": "6 O at 1.82 to 2.02 Å [MnO₆ octahedron, uneven bonds, angles 79 to 95°]", "Mo": "6 O (3 at 1.82 and 3 at 2.04 Å) [MoO₆ octahedron, uneven bonds, angles 77 to 99°]", "O1": "2 Mn at 1.88 and 2.02 Å (80° apart) and 4 Ba (1 at 2.73, 1 at 2.90 and 2 at 2.93 Å)", "O2": "1 Mo at 1.82 Å, 1 Ca at 2.34 Å and 4 Ba (2 at 2.95, 1 at 3.04 and 1 at 3.46 Å)", "O3": "1 Mn at 1.82 Å, 1 Ca at 2.18 Å and 4 Ba (1 at 2.80, 2 at 2.95 and 1 at 3.09 Å)", "O4": "1 Mn at 1.93 Å, 1 Mo at 2.04 Å (Mn–O–Mo 84°) and 4 Ba (2 at 2.94, 1 at 2.97 and 1 at 3.23 Å)"}, "shortest_distances_of_other_pairs_Å": {"Mn–Mn": 2.51, "Mn–Mo": 2.67, "Ba–Mn": 3.34, "Ba–Ca": 3.58, "Ba–Mo": 3.58, "Ba–Ba": 3.96}, "lowest_mixture_of_other_formulas": [{"formula": "BaMnO3", "space_group": "P6_3mc", "share_of_atoms": 0.5, "formation_energy_eV_per_atom": -2.539, "structure_is_from": "the Materials Project"}, {"formula": "Ba2CaMoO6", "space_group": "Fm-3m", "share_of_atoms": 0.5, "formation_energy_eV_per_atom": -2.923, "structure_is_from": "the Materials Project"}], "energy_above_that_mixture_meV_per_atom": 11}, "structure": {"cell": {"a": 5.85, "c": 29.124}, "sites": [["Ba", "3a", 0, 0, 0], ["Ba", "3a", 0, 0, 0.1431], ["Ba", "3a", 0, 0, 0.4052], ["Ba", "3a", 0, 0, 0.5727], ["Ca", "3a", 0, 0, 0.2801], ["Mn", "3a", 0, 0, 0.6873], ["Mn", "3a", 0, 0, 0.7736], ["Mo", "3a", 0, 0, 0.8651], ["O", "9b", 0.1469, 0.8531, 0.7344], ["O", "9b", 0.1581, 0.8419, 0.8947], ["O", "9b", 0.182, 0.818, 0.32], ["O", "9b", 0.1882, 0.8118, 0.4832]], "relaxed_in": "r²SCAN+U (U = 1.7 eV on Mn and 2.7 eV on Mo)", "before_relaxation": {"source": "a calculated one from the Materials Project", "space_group": "R3m", "cell": {"a": 5.93, "c": 29.631}, "sites": [["Ba", "3a", 0, 0, 0], ["Ba", "3a", 0, 0, 0.1433], ["Ba", "3a", 0, 0, 0.4044], ["Ba", "3a", 0, 0, 0.5741], ["Ca", "3a", 0, 0, 0.2802], ["Mn", "3a", 0, 0, 0.6874], ["Mn", "3a", 0, 0, 0.7737], ["Mo", "3a", 0, 0, 0.8648], ["O", "9b", 0.1472, 0.8528, 0.7342], ["O", "9b", 0.1582, 0.8418, 0.895], ["O", "9b", 0.1812, 0.8188, 0.32], ["O", "9b", 0.188, 0.812, 0.4831]]}}, "notes_on_the_results": {"notes": ["Through its 12 O, each Ba shares faces with 7 Ba, 1 to 3 Ca, 1 to 6 Mn and 0 to 3 Mo, and corners with 9 Ba, 0 to 3 Mn and 0 to 3 Mo. Through its 6 O, Ca shares faces with 8 Ba, and corners with 3 Mn and 3 Mo. Through its 6 O, Mn1 shares faces with 7 Ba and 1 Mn, and corners with 3 Ba and 3 Ca. Through its 6 O, Mn2 shares faces with 6 Ba, 1 Mn and 1 Mo, and corners with 6 Ba. Through its 6 O, Mo shares faces with 7 Ba and 1 Mn, and corners with 3 Ba and 3 Ca.", "Occupations of the d shells' natural orbitals, out of 1 for each spin, with U = 1.7 eV on Mn and 2.7 eV on Mo: Mn1, majority 0.99 × 3, 0.48 × 2 and minority 0.33 × 2, 0.15, 0.14 × 2; Mn2, majority 0.99 × 3, 0.49 × 2 and minority 0.34 × 2, 0.15, 0.14 × 2; Mo, 0.42 × 2, 0.38 × 2, 0.37 in both spins."]}, "run_times": {"relaxation_and_ground_state": ["r²SCAN+U single point, 7 runs (spin-polarised): from 13 s (20 atoms, 25 k-points, light settings) to 40 s (40 atoms, 16 k-points, light settings) on 4 vCPUs (AMD EPYC), summing to 2.5 min.", "r²SCAN+U single point, 8 runs (spin-polarised): from 18 s (40 atoms, 18 k-points, light settings) to 65 s (40 atoms, 100 k-points) on 16 vCPUs (AMD EPYC), summing to 3.6 min.", "r²SCAN+U relaxation, 3 runs (spin-polarised): from 17 s (20 atoms, 32 k-points, 6 steps) to 35 s (40 atoms, 16 k-points, 5 steps) on 16 vCPUs (AMD EPYC), summing to 74 s.", "r²SCAN+U single point (20 atoms, 25 k-points, light settings): 13 s on 4 vCPUs (AMD EPYC).", "r²SCAN+U single point with band energies, 2 runs (40 atoms, 100 k-points, spin-polarised): 96 s (bands at 22 k-points) and 1.8 min (bands at 53 k-points) on 16 vCPUs (AMD EPYC).", "Together these used 2.4 vCPU-hours."]}}